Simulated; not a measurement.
{"formula": "AgAuTa2S4", "space_group": "P-3m1", "property": "electric field gradients and quadrupole couplings", "method": {"name": "r²SCAN", "program": "dft", "known_error": "These runs use's own PAW data, which differ from the ground state's."}, "notes": ["The gradients are for atoms at rest. Vzz is the tensor's principal value of largest size. A coupling is the size of eQVzz/h, for the isotope's tabulated quadrupole moment Q (Stone, IAEA, INDC(NDS)-0833, 2021). A site's number counts its element's sites in the structure's order.", "Spin–orbit coupling is left out, which can move the gradients at and beside Au and Ta. In our tests it moved some heavy elements' by next to nothing, and Bi's in Bi₂Se₃ by over half.", "The remaining notes are on the crystal's structure and ground state.", "r²SCAN puts Cu's and Ag's filled d levels too high, so such a compound's gap is typically 0.6 to 1.1 eV too narrow, and can close."], "caution": "Some of these results are doubtful; see the notes after them.", "values": {"sites": {"Ag": {"Vzz_1e21_V_per_m2": -18.2, "asymmetry": 0.0}, "Au": {"Vzz_1e21_V_per_m2": -38.9, "asymmetry": 0.0, "Vzz_axis": "along c (towards a neighbouring S)", "isotope": "197Au", "quadrupole_coupling_size_MHz": 515, "highest_NQR_line_MHz": 258}, "Ta": {"Vzz_1e21_V_per_m2": -11.8, "asymmetry": 0.0, "isotope": "181Ta", "quadrupole_coupling_size_MHz": 901, "highest_NQR_line_MHz": 193}, "S1": {"Vzz_1e21_V_per_m2": 4.38, "asymmetry": 0.0, "isotope": "33S", "quadrupole_coupling_size_MHz": 7.35, "highest_NQR_line_MHz": 3.67}, "S2": {"Vzz_1e21_V_per_m2": 5.9, "asymmetry": 0.0, "isotope": "33S", "quadrupole_coupling_size_MHz": 9.91, "highest_NQR_line_MHz": 4.95}}}, "structure": {"cell": {"a": 3.327, "c": 15.639}, "sites": [["Ag", "1a", 0, 0, 0], ["Au", "1b", 0, 0, 0.5], ["Ta", "2d", "1/3", "2/3", 0.2526], ["S", "2c", 0, 0, 0.1537], ["S", "2c", 0, 0, 0.3511]], "relaxed_in": "r²SCAN", "starting_structure": "a calculated one from the Open Quantum Materials Database"}, "ground_state": {"method": "r²SCAN", "program": "dft", "energy_above_hull_meV_per_atom": 27, "magnetic_order": "none"}, "notes_on_the_results": {"notes": ["By Löwdin's projections in the DFT code, Au's d orbitals hold 9.69 electrons, and dxy + dx²−y² − (dxz + dyz)/2 − dz² is +0.23, with z along the axis of Vzz. These counts move charge from anions to cations, so they compare only between sites with like neighbours, and to about 0.03 electron. A positive imbalance makes Vzz more positive, but uneven p orbitals, which aren't counted, often outweigh it.", "The gradient at Au is less sure than the known error says. Those of linear gold(I) were 11 to 38% too small, and those of square-planar gold(III) up to 1.9 mm/s off, most of all where the measured one is near zero.", "At Ag, Ta, S1 and S2, a coarser mesh of k-points may change the gradient by up to a quarter, or by 0.04 × 10²¹ V/m² where it is small."]}, "run_times": {"this_property": ["r²SCAN single point with electric field gradients (8 atoms, 3,042 k-points): 77 s on 4 vCPUs (Intel Xeon).", "r²SCAN single point with electric field gradients on a coarser k-mesh as a check (8 atoms, 1,444 k-points): 19 s on 4 vCPUs (Intel Xeon).", "r²SCAN single point (8 atoms, 900 k-points): 30 s on 4 vCPUs (Intel Xeon).", "Together these used 8.4 vCPU-minutes."]}}